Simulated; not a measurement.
{"formula": "LuNi0.25Cr0.75O3", "space_group": "Pnma", "property": "random alloy", "of": {"alloy": "LuNi1-xCrxO3", "x": 0.75}, "method": {"name": "r²SCAN+U (U = 1 eV on Cr and 2.4 eV on Ni) on a special quasirandom cell of 80 atoms, at 0 K and without the entropy of mixing", "program": "The DFT code, and icet 4.0 for the arrangement", "known_error": "We have no test on such alloys, and in our tests on eight alloys of two metals, the mixing energy missed the measured or fitted one by 17 meV per atom on average, and by 48 in Cu–Au."}, "notes": ["In our tests two codes' mixing energies differed by up to 1.3 meV per atom, which here would be 0.03 eV in the interaction parameter.", "r²SCAN+U can choose the wrong magnetic order for an end member, or give one to a crystal that really has none.", "The cell holds only 4 Ni atoms, so it is a rough stand-in for a random alloy.", "The distances are means over each shared site's 6 nearest atoms.", "The formation energy is relative to hcp Lu (ferromagnetic in r²SCAN, unlike the real metal; the moments lower that metal by about 25 meV per Lu atom), Cr's fitted energy, Ni's fitted energy and O₂'s fitted energy."], "caution": "Some of these results are doubtful; see the notes after them.", "values": {"mixing_energy_meV_per_atom": 2.0, "interaction_parameter_eV_per_shared_site": 0.054, "formation_energy_eV_per_atom": -3.015, "net_spin_moment_μB_per_atom": 0.5, "mean_sizes_of_spin_moments_in_atomic_spheres_μB": {"Cr": 2.29, "Ni": 1.48}, "density_g_per_cm3": 8.67, "volume_Å3_per_atom": 10.59, "volume_above_vegards_law_percent": 0.4, "mean_nearest_neighbour_distances_Å": {"Ni–O": 2.02, "Cr–O": 1.97}}, "structure": {"cell": {"a": 5.509, "b": 7.458, "c": 5.156}, "sites": [["Lu", "4c", 0.0741, 0.25, 0.478], [{"Ni": 0.25, "Cr": 0.75}, "4a", 0, 0, 0], ["O", "4c", 0.4577, 0.25, 0.6189], ["O", "8d", 0.1943, 0.5599, 0.6886]], "relaxed_in": "r²SCAN+U", "starting_structure": "one between the relaxed LuNiO3 and LuCrO3, both begun in the structure of LuNiO3, which is a measured one from the Crystallography Open Database"}, "ground_state": {"method": "r²SCAN+U", "program": "dft", "energy_above_hull_meV_per_atom": 14}, "notes_on_the_results": {"notes": ["The cell has no gap in r²SCAN+U, so HSE06 wasn't run.", "Among measured and predicted phases the hull is of LuCrO3 (Pnma), Lu5Cr2O12 (C2) and NiO (Fm-3m), and lies 12 meV per atom below the end members in this structure, from which the mixing energy is taken.", "The mixing energy takes the end members on the cell's own k-points, and would be 2.0 meV per atom with them on their usual meshes. In our tests on small cells of metals, the k-points left errors of up to 4 meV per atom in the mixing energy.", "The cell's spins were started in the ferromagnetic order that was found for LuNiO3, with its ions' orbitals filled as in the end members. Another cell, which was started in LuCrO3's order, gave a mixing energy of 5.6 meV per atom, at x = 0.75. No other start was tried, so a lower state may exist, and a real alloy's spins may be disordered. The mixing energy is taken from each end member's own lowest state, which for LuCrO3 is antiferromagnetic.", "The cell comes out as a metal with its U, which suits insulators: a U favours moments, and an order of charges or orbitals that would open a gap can be missed.", "The structure is the supercell's average, in LuNiO3's symmetry, and the atoms lie up to 0.08 Å from its sites. A learned potential took the relaxation's first steps, and DFT finished it."]}, "run_times": {"this_property": ["r²SCAN+U single point, 21 runs (20 atoms): from 13 s (24 k-points, spin-polarised, light settings) to 46 s (48 k-points, spin-polarised) on 4 vCPUs (AMD EPYC), summing to 10 min.", "r²SCAN+U single point, 22 runs (spin-polarised): from 13 s (20 atoms, 96 k-points, light settings) to 87 s (40 atoms, 96 k-points) on 16 vCPUs (AMD EPYC), summing to 14 min.", "r²SCAN+U search for the lowest filling of the orbitals, 4 runs (20 atoms, 12 k-points, spin-polarised, light settings): 22 to 46 s each on 4 vCPUs (AMD EPYC), summing to 2.5 min.", "r²SCAN+U relaxation, 8 runs (spin-polarised): from 15 s (20 atoms, 54 k-points, 6 steps) to 3.6 min (40 atoms, 48 k-points, 12 steps) on 16 vCPUs (AMD EPYC), summing to 9.7 min.", "r²SCAN+U single point, 5 runs (spin-polarised, light settings): from 31 s (20 atoms, 96 k-points) to 2.2 min (40 atoms, 48 k-points) on 16 vCPUs (AMD EPYC), summing to 6.0 min.", "r²SCAN+U single point with band energies, 3 runs (20 atoms, 192 k-points, spin-polarised): from 26 s (bands at 15 k-points) to 43 s (bands at 201 k-points) on 16 vCPUs (AMD EPYC), summing to 1.8 min.", "The learned potential PET-OMat, first guess at the structure, which DFT may not use (20 atoms): 17 s on 4 vCPUs (Intel Xeon).", "r²SCAN+U single point, 10 runs (20 atoms): from 14 s (54 k-points, light settings) to 29 s (48 k-points, spin-polarised, light settings) on 4 vCPUs (AMD EPYC), summing to 4.0 min.", "r²SCAN+U single point, 21 runs (spin-polarised): from 10 s (20 atoms, 54 k-points, light settings) to 18 min (80 atoms, 5×5×5 k-mesh) on 16 vCPUs (AMD EPYC), summing to 43 min.", "r²SCAN+U relaxation, 6 runs (spin-polarised): from 16 s (20 atoms, 36 k-points, 5 steps) to 14 min (80 atoms, 3×3×3 k-mesh, 5 steps) on 16 vCPUs (AMD EPYC), summing to 23 min.", "r²SCAN+U single point with band energies, 2 runs (20 atoms, 200 k-points, spin-polarised): 35 s (bands at 59 k-points) and 42 s (bands at 103 k-points) on 16 vCPUs (AMD EPYC).", "The learned potential PET-OMat, relaxations of the shaken end members, with the choice of their supercell (80 atoms): 50 s on 4 vCPUs (AMD EPYC).", "icet and the learned potential PET-OMat, search for a special quasirandom structure, and its relaxation to start DFT from (80 atoms): 50 s on 4 vCPUs (Intel Xeon).", "r²SCAN+U relaxation, unconverged, 2 runs (80 atoms, 3×3×3 k-mesh, spin-polarised): 18 min (7 steps) and 19 min (6 steps) on 16 vCPUs (AMD EPYC).", "Together these used 38 vCPU-hours.", "Its runs, timed or not, include those on its pure end members."]}}